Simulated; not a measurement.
{"formula": "NbV3W2", "space_group": "Cmmm", "property": "plasma frequency and Fermi velocity", "method": {"name": "r²SCAN", "program": "The DFT code and BoltzTraP2 26.3.1", "known_error": "In our tests on 28 metals, its plasma frequencies missed the measured ones by 13% in the median and were mostly too high, most of all in the magnets Fe and FeSn, at 1.7 and 2.6 times the measured."}, "notes": ["The sums over the Fermi surface are at 300 K, without spin–orbit coupling. The plasma frequency is Drude's, unscreened. All electrons are taken to have one mean free path λ, which isn't calculated. Correlations that make electrons heavier are left out."], "caution": "Some of these results are doubtful; see the notes after them.", "values": {"plasma_frequency_eV": 6.4, "rms_fermi_velocity_1e5_m_per_s": 4.42, "resistivity_times_mean_free_path_1e-16_ohm_m2": 5.89, "lowest_plasma_frequency_eV": 6.0, "highest_plasma_frequency_eV": 7.02, "resistivity_times_mean_free_path_along_best_axis_1e-16_ohm_m2": 5.1, "resistivity_times_mean_free_path_along_worst_axis_1e-16_ohm_m2": 6.47}, "structure": {"cell": {"a": 4.356, "b": 13.13, "c": 6.212}, "sites": [["Nb", "4i", 0, 0.1656, 0], ["V", "4k", 0, 0, 0.2552], ["V", "8n", 0, 0.3354, 0.2563], ["W", "2b", 0.5, 0, 0], ["W", "2c", 0.5, 0, 0.5], ["W", "4j", 0, 0.1668, 0.5]], "relaxed_in": "r²SCAN", "starting_structure": "a calculated one from the Alexandria database"}, "ground_state": {"method": "r²SCAN", "program": "dft", "energy_above_hull_meV_per_atom": 62, "magnetic_order": "none"}, "notes_on_the_results": {"notes": ["The plasma frequency is 7.02 eV along c, 6.14 along a and 6.00 along b, with a root mean square of 6.40. On their own k-mesh, these sums have 1.19 states per eV and atom at the Fermi level.", "The resistivity times λ is 5.10 × 10⁻¹⁶ Ω m² along c, 6.29 along a and 6.47 along b, with a harmonic mean of 5.89.", "A check of the slopes at some points suggests that the interpolation makes the plasma frequency about 5% too low."]}, "run_times": {"this_property": ["r²SCAN single point with band energies, 23 runs (12 atoms, 270 k-points): from 10 s (bands at 88 k-points) to 50 s (bands at 883 k-points) on 16 vCPUs, summing to 9.9 min.", "BoltzTraP2, band interpolation and Boltzmann transport, 4 runs (12 atoms, 13 bands): from 7 s (88 irreducible k-points) to 15 s (1,296 irreducible k-points) on 4 vCPUs (AMD EPYC), summing to 38 s.", "BoltzTraP2, band interpolation and Boltzmann transport, 2 runs (12 atoms, 13 bands): 50 s (3,531 irreducible k-points) and 5.8 min (9,936 irreducible k-points) on 32 vCPUs.", "Together these used 6.2 vCPU-hours."]}}